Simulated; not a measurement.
{"formula": "La4O4SeS2", "space_group": "Amm2", "property": "dielectric response", "method": {"name": "r²SCAN perturbation theory, at 0 K", "program": "dft", "known_error": "In our tests against measurements, in r²SCAN, electronic permittivities of main-group and closed-shell compounds were typically 4% too high (65 crystals), and static ones under 20 were 4% off (85, mostly measured at room temperature)."}, "notes": ["The indices and the reflectance, at normal incidence, hold well below the gap and above the vibrations, and the polarisability is by Clausius and Mossotti's relation. A single permittivity is a mean over directions, and the single index and the reflectance follow from the mean electronic permittivity. The principal indices are listed lowest first, and the birefringence is their spread.", "Tensors have x along a and y in the plane of a and b, and a Born tensor is that of the atom at its site's listed position, with a row for each direction of the field. An element's sites are numbered in the structure's order.", "The listed frequencies are harmonic, at Γ and transverse, with each degenerate set given once. Stability away from Γ wasn't calculated.", "The static permittivity is for a cell that keeps its shape, so it leaves out any part from a piezoelectric strain.", "The remaining notes are on the crystal's structure and ground state.", "The gap in r²SCAN is typically 20 to 30% too narrow, by our tests."], "caution": "Some of these results are doubtful; see the notes after them.", "structure": {"cell": {"a": 8.531, "b": 4.068, "c": 13.026}, "sites": [["La", "2a", 0, 0, 0], ["La", "2b", 0.5, 0, 0.011], ["La", "4c", 0.2392, 0, 0.6866], ["O", "2a", 0, 0, 0.5892], ["O", "2b", 0.5, 0, 0.6118], ["O", "4c", 0.246, 0, 0.0866], ["Se", "2a", 0, 0, 0.3113], ["S", "4c", 0.3735, 0, 0.3504]], "relaxed_in": "r²SCAN", "starting_structure": "a calculated one, made by putting other elements into a structure from the Materials Project or the Crystallography Open Database and relaxing it with the learned potential PET-OMat"}, "values": {"static_permittivity": 17.4, "electronic_permittivity": 5.62, "ionic_permittivity": 11.8, "refractive_index": 2.37, "principal_refractive_indices": [2.179, 2.262, 2.647], "birefringence": 0.468, "reflectance_below_the_gap": 0.165, "electronic_polarisability_Å3_per_formula_unit": 32.7, "static_permittivity_tensor": [[21.6, 0, 0], [0, 17.9, 0], [0, 0, 12.6]], "electronic_permittivity_tensor": [[7.01, 0, 0], [0, 5.12, 0], [0, 0, 4.75]], "born_charges_e": [{"site": "La1", "mean": 4.25, "tensor": [[3.98, 0, 0], [0, 4.57, 0], [0, 0, 4.19]]}, {"site": "La2", "mean": 4.01, "tensor": [[3.65, 0, 0], [0, 4.4, 0], [0, 0, 3.97]]}, {"site": "La3", "mean": 4.18, "tensor": [[4.36, 0, -0.07], [0, 4.46, 0], [-0.24, 0, 3.73]]}, {"site": "O1", "mean": -2.93, "tensor": [[-2.73, 0, 0], [0, -3.28, 0], [0, 0, -2.77]]}, {"site": "O2", "mean": -2.86, "tensor": [[-3.2, 0, 0], [0, -2.86, 0], [0, 0, -2.51]]}, {"site": "O3", "mean": -2.86, "tensor": [[-3.14, 0, 0.21], [0, -2.87, 0], [0.19, 0, -2.56]]}, {"site": "Se", "mean": -2.78, "tensor": [[-3.53, 0, 0], [0, -2.63, 0], [0, 0, -2.16]]}, {"site": "S", "mean": -1.18, "tensor": [[-0.31, 0, -0.12], [0, -1.69, 0], [-0.2, 0, -1.53]]}], "infrared_active_frequencies_cm-1": [62, 85, 97, 100, 112, 124, 129, 133, 134, 154, 163, 180, 192, 199, 232, 284, 288, 294, 311, 317, 351, 394, 413, 416, 420, 446, 491], "permittivity_that_each_adds": [1.92, 0.24, 0.03, 0.27, 0.86, 0.0, 0.12, 0.13, 0.64, 0.97, 1.06, 0.08, 0.14, 0.02, 0.14, 2.07, 1.62, 0.0, 0.54, 0.01, 0.08, 0.04, 0.03, 0.06, 0.66, 0.01, 0.0], "other_optical_frequencies_cm-1": [100, 209, 334], "highest_polar_longitudinal_frequency_cm-1": 515}, "ground_state": {"method": "r²SCAN", "program": "dft", "energy_above_hull_meV_per_atom": 2, "magnetic_order": "none"}, "notes_on_the_results": {"notes": ["The k-mesh may be coarse for the vibrations. It wasn't refined further, since a small error in their forces would change the static permittivity by under 4%.", "Of the 11.8 that the ions add to the mean permittivity, 2.07 comes from the vibration at 284 cm⁻¹ (kinetic energy 92% O), 1.92 from that at 62 cm⁻¹ (36% S, 35% Se and 25% La) and 1.62 from that at 288 cm⁻¹ (85% O). The polar vibrations' mean frequency, weighted by what each adds and taken over inverse squares, is 119 cm⁻¹.", "The lowest optical vibration's kinetic energy is 36% S, 35% Se and 25% La, and the highest one's 96% O."]}, "run_times": {"this_property": ["r²SCAN DFPT Γ-point phonons, permittivity and Born charges with their ground state (11 atoms, 80 k-points, 300-point k-mesh for the density and further k-points of its own for the field's response): 3.6 min on 4 vCPUs (AMD EPYC)."]}}